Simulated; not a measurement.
{"formula": "AgVP2Se6", "space_group": "P1", "property": "dielectric response", "method": {"name": "r²SCAN+rVV10 finite displacements for the vibrations and the Born charges, by forces and Berry phases, and HSE06 perturbation theory for the electronic permittivity, at 0 K, in its magnetic order", "program": "dft", "known_error": "In our tests of this method on magnetic insulators in which HSE06 gave a value, most of them with a U, the electronic permittivity was typically 5% from the measured one (12 crystals, whose mean errors reached 10%), and the static one typically 7% (15, many measured at room temperature, whose mean errors reached 21%), but no tested crystal was made of layers or chains."}, "notes": ["Perturbation theory here doesn't take r²SCAN with spin, so the electronic permittivity is HSE06's, on the same structure.", "The indices and the reflectance, at normal incidence, hold well below the gap and above the vibrations, and the polarisability is by Clausius and Mossotti's relation. A single permittivity is a mean over directions, and the single index and the reflectance follow from the mean electronic permittivity. The principal indices are listed lowest first, and the birefringence is their spread.", "Tensors have x along a and y in the plane of a and b, and a Born tensor is that of the atom at its site's listed position, with a row for each direction of the field. An element's sites are numbered in the structure's order.", "The listed frequencies are harmonic, at Γ and transverse, with each degenerate set given once. Stability away from Γ wasn't calculated.", "The static permittivity is for a cell that keeps its shape, so it leaves out any part from a piezoelectric strain.", "The remaining notes are on the crystal's structure and ground state.", "Without a U, the gap in r²SCAN+rVV10 of a compound with moments on an open d shell can be several times too narrow.", "r²SCAN+rVV10 can choose the wrong magnetic order, or give one to a crystal that really has none."], "caution": "Some of these results are doubtful; see the notes after them.", "values": {"static_permittivity": 10.2, "electronic_permittivity": 7.75, "ionic_permittivity": 2.47, "refractive_index": 2.78, "principal_refractive_indices": [2.279, 2.997, 3.012], "birefringence": 0.733, "reflectance_below_the_gap": 0.222, "electronic_polarisability_Å3_per_formula_unit": 38.8, "static_permittivity_tensor": [[12.4, -0.3, 0.4], [-0.3, 12.4, -0.45], [0.4, -0.45, 5.8]], "electronic_permittivity_tensor": [[9.05, 0.05, 0.2], [0.05, 8.98, -0.24], [0.2, -0.24, 5.22]], "born_charges_e": [{"site": "Ag", "mean": 1.28, "tensor": [[1.45, -0.2, 0], [-0.19, 1.64, 0.05], [0.01, -0.01, 0.75]]}, {"site": "V", "mean": 1.69, "tensor": [[1.84, -0.16, 0.42], [-0.12, 1.96, -0.61], [0.19, -0.36, 1.25]]}, {"site": "P1", "mean": 1.83, "tensor": [[2.66, -0.8, -0.23], [0.6, 2.5, 0.07], [0.06, -0.2, 0.32]]}, {"site": "P2", "mean": 1.84, "tensor": [[2.51, 0.71, 0.07], [-0.6, 2.73, 0.32], [0.17, -0.2, 0.28]]}, {"site": "Se1", "mean": -1.11, "tensor": [[-1.37, 0.21, 0.04], [0.12, -1.5, -0.44], [-0.1, -0.09, -0.47]]}, {"site": "Se2", "mean": -1.13, "tensor": [[-1.36, 0.16, 0.32], [0.19, -1.58, -0.27], [0.06, 0.07, -0.45]]}, {"site": "Se3", "mean": -1.11, "tensor": [[-1.56, 0.02, -0.33], [0.01, -1.33, -0.22], [-0.04, 0.1, -0.42]]}, {"site": "Se4", "mean": -1.11, "tensor": [[-1.35, -0.05, 0.31], [-0.06, -1.52, 0.17], [-0.04, 0.11, -0.46]]}, {"site": "Se5", "mean": -1.12, "tensor": [[-1.07, -0.18, 0.01], [-0.1, -1.83, 0.63], [0.03, 0.36, -0.47]]}, {"site": "Se6", "mean": -1.05, "tensor": [[-1.75, 0.3, -0.61], [0.14, -1.07, 0.3], [-0.33, 0.23, -0.32]]}], "infrared_active_frequencies_cm-1": [42, 48, 56, 76, 81, 100, 112, 120, 125, 129, 133, 140, 145, 148, 162, 163, 164, 208, 231, 235, 255, 315, 419, 424, 440, 446, 498], "permittivity_that_each_adds": [0.16, 0.42, 0.38, 0.0, 0.01, 0.01, 0.05, 0.14, 0.28, 0.02, 0.01, 0.03, 0.06, 0.02, 0.01, 0.01, 0.01, 0.02, 0.16, 0.25, 0.03, 0.03, 0.15, 0.04, 0.14, 0.02, 0.0], "other_optical_frequencies_cm-1": [], "highest_polar_longitudinal_frequency_cm-1": 498}, "measured": ["Measured on VAg(PSe3)2 (C2): highest zone-centre phonon 511 cm⁻¹ (295 K, Raman scattering)."], "structure": {"cell": {"a": 6.313, "b": 6.318, "c": 7.022, "alpha": 81.91, "beta": 73.29, "gamma": 60.95}, "sites": [["Ag", "1a", 0, 0, 0], ["V", "1a", 0.6994, 0.7005, 0.9998], ["P", "1a", 0.3044, 0.3454, 0.1645], ["P", "1a", 0.3992, 0.3553, 0.8364], ["Se", "1a", 0.08, 0.3854, 0.7493], ["Se", "1a", 0.3068, 0.9992, 0.2553], ["Se", "1a", 0.4654, 0.6709, 0.7554], ["Se", "1a", 0.5928, 0.3883, 0.2455], ["Se", "1a", 0.7404, 0.0046, 0.7371], ["Se", "1a", 0.9214, 0.657, 0.2596]], "relaxed_in": "r²SCAN+rVV10", "starting_structure": "a measured one from the Crystallography Open Database"}, "ground_state": {"method": "r²SCAN+rVV10", "program": "dft", "energy_above_hull_meV_per_atom": 0, "magnetic_order": "ferromagnetic", "kind_of_order_is_decided_in_this_method": false}, "notes_on_the_results": {"notes": ["Light that passes straight through the layers has indices of 2.990 and 3.012, which differ by 0.022.", "For a field straight across the layers the static permittivity is 5.80. Of the 2.47 that the ions add to the mean permittivity, 0.42 comes from the vibration at 48 cm⁻¹ (kinetic energy 76% Ag and 19% Se), 0.38 from that at 56 cm⁻¹ (75% Ag and 20% Se) and 0.28 from that at 125 cm⁻¹ (92% Se). The lowest vibration that adds 0.1 or more is at 42 cm⁻¹ (66% Ag and 28% Se), and adds 0.16. The polar vibrations' mean frequency, weighted by what each adds and taken over inverse squares, is 74 cm⁻¹.", "The lowest optical vibration's kinetic energy is 66% Ag and 28% Se, and the highest one's 97% P.", "Where the gap without exact exchange is narrow or closed, as it is here, HSE06's electronic permittivity can be far off.", "A comparison in PBEsol, with a U of 2.4 eV on V, without dispersion forces, on the crystal relaxed again, gave no result. One of its runs stopped before its end. That relaxation, and any run in PBEsol with phonons or Berry phases, count in this record's times, but not in its values.", "The remaining notes are on the crystal's structure and ground state.", "The crystal's relaxation began in space group C2 with 10 atoms in the primitive cell, and didn't keep that symmetry.", "The magnetic order is undecided, since an order that lay near or below parallel spins in rougher runs has no final run on this structure."]}, "run_times": {"this_property": ["r²SCAN+rVV10 finite-difference Γ-point phonons with their ground state (10 atoms, 180 k-points, spin-polarised): 44 min on 16 vCPUs (AMD EPYC).", "r²SCAN+rVV10 single point with Berry-phase polarisation, 61 runs (10 atoms, 6×6×6 k-mesh, spin-polarised): 1.9 to 3.2 min each on 16 vCPUs, summing to 2.6 h.", "HSE06 single point (10 atoms, 48 k-points, spin-polarised): 2.5 min on 16 vCPUs (Intel Xeon).", "HSE06 DFPT permittivity and Born charges with their ground state (10 atoms, 48 k-points, 6×6×6 k-mesh for the field's response in a reduced basis, 2×2×2 k-mesh for the exact exchange in that response, spin-polarised): 69 min on 32 vCPUs (AMD EPYC).", "PBEsol+U single point, 4 runs (spin-polarised): from 22 s (10 atoms, 180 k-points) to 2.5 min (40 atoms, 72 k-points) on 16 vCPUs (AMD EPYC), summing to 3.9 min.", "PBEsol+U search for the lowest filling of the orbitals (40 atoms, 6 k-points, spin-polarised, light settings): 2.2 min on 16 vCPUs (AMD EPYC).", "PBEsol+U relaxation, 2 runs (40 atoms, spin-polarised): 2.5 min (48 k-points, 2 steps) and 3.6 min (24 k-points, 9 steps) on 16 vCPUs (AMD EPYC).", "PBEsol+U single point with band energies, 3 runs (10 atoms, 180 k-points, spin-polarised): from 23 s (bands at 15 k-points) to 55 s (bands at 316 k-points) on 16 vCPUs (AMD EPYC), summing to 1.8 min.", "PBEsol+U DFPT Γ-point phonons, permittivity and Born charges with their ground state, stopped by an error (10 atoms, 180 k-points, spin-polarised): 2.0 h on 16 vCPUs (Intel Xeon).", "Together these used 127 vCPU-hours."]}}